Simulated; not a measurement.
{"formula": "Mg0.5Mn0.5Se", "space_group": "F-43m", "property": "random alloy", "of": {"alloy": "Mg1-xMnxSe", "x": 0.5}, "method": {"name": "r²SCAN+rVV10 on a special quasirandom cell of 64 atoms, at 0 K and without the entropy of mixing; the gap is HSE06's without spin–orbit coupling, from that cell's highest filled level to its lowest empty one", "program": "The DFT code, and icet 4.0 for the arrangement", "known_error": "In our tests on eight chalcogenides of divalent manganese, HSE06 missed the measured gap by 0.3 eV on average, and was about 1 eV too narrow in the one oxide."}, "notes": ["The gap is that of one small arrangement, whose outermost levels may lie on a few atoms, so it can differ in a larger cell.", "The cell's spins were started in the antiferromagnetic order that was found for MnSe. No other start was tried, so a lower state may exist, and a real alloy's spins may be disordered. The mixing energy is taken from each end member's own lowest state, which for MgSe has no moments.", "Without a U, r²SCAN's gap in a compound with moments on an open d shell can be several times too narrow, or missing.", "r²SCAN+rVV10 can choose the wrong magnetic order for an end member, or give one to a crystal that really has none.", "The distances are means over each shared site's 4 nearest atoms.", "The formation energy is relative to hcp Mg, antiferromagnetic δ-Mn (lower in r²SCAN+rVV10 than its usual form) and trigonal Se."], "values": {"band_gap_eV": 3.28, "mixing_energy_meV_per_atom": 8.5, "interaction_parameter_eV_per_shared_site": 0.068, "formation_energy_eV_per_atom": -1.17, "net_spin_moment_μB_per_atom": 0.0, "mean_sizes_of_spin_moments_in_atomic_spheres_μB": {"Mn": 4.27}, "density_g_per_cm3": 3.88, "volume_Å3_per_atom": 25.38, "volume_above_vegards_law_percent": 0.4, "mean_nearest_neighbour_distances_Å": {"Mg–Se": 2.56, "Mn–Se": 2.53}}, "structure": {"cell": {"a": 5.878}, "sites": [[{"Mg": 0.5, "Mn": 0.5}, "4a", 0, 0, 0], ["Se", "4c", 0.25, 0.25, 0.25]], "relaxed_in": "r²SCAN+rVV10", "starting_structure": "one between the relaxed MgSe and MnSe, both begun in the structure of MgSe, which is a calculated one from the Open Quantum Materials Database"}, "ground_state": {"method": "r²SCAN+rVV10", "program": "dft", "energy_above_hull_meV_per_atom": 32}, "notes_on_the_results": {"notes": ["Among measured and predicted phases the hull is of MgSe (Fm-3m) and MnSe (P6_3/mmc), and lies 23 meV per atom below the end members in this structure, from which the mixing energy is taken.", "The structure is the supercell's average, in MgSe's symmetry, and the atoms lie up to 0.05 Å from its sites. A learned potential took the relaxation's first steps, and DFT finished it.", "Another structure of this formula, one built by analogy with a form of MgZnSe₂, in space group Pna2_1, lies 3 meV per atom below the crystal, which counts as a tie, and has nearly the same volume."]}, "run_times": {"this_property": ["r²SCAN+rVV10 single point, 2 runs (2 atoms): 4 s (6×6×6 k-mesh, spin-polarised) and 6 s (9×9×9 k-mesh) on 4 vCPUs (Intel Xeon).", "r²SCAN+rVV10 relaxation (2 atoms, 6×6×6 k-mesh, 4 steps): 7 s on 4 vCPUs (Intel Xeon).", "r²SCAN+rVV10 single point with band energies, 2 runs (2 atoms, 6×6×6 k-mesh): 3 s (bands at 2 k-points) and 4 s (bands at 45 k-points) on 4 vCPUs (AMD EPYC).", "The learned potential PET-OMat, first guess at the structure, which DFT may not use (2 atoms): 12 s on 4 vCPUs (AMD EPYC).", "r²SCAN+rVV10 single point, 12 runs (spin-polarised): from 5 s (2 atoms, 6×6×6 k-mesh) to 17 s (8 atoms, 256 k-points) on 4 vCPUs (AMD EPYC), summing to 1.7 min.", "r²SCAN+rVV10 single point (64 atoms, 36 k-points, spin-polarised): 4.0 min on 16 vCPUs (AMD EPYC).", "r²SCAN+rVV10 relaxation, 2 runs (spin-polarised): 9 s (2 atoms, 7×7×7 k-mesh, 4 steps) and 9 s (4 atoms, 96 k-points, 5 steps) on 4 vCPUs (AMD EPYC).", "r²SCAN+rVV10 relaxation, 2 runs (spin-polarised, 4 steps): 8 s (8 atoms, 75 k-points) and 1.8 min (64 atoms, 8 k-points) on 16 vCPUs (AMD EPYC).", "r²SCAN+rVV10 single point with band energies, 4 runs (spin-polarised): from 11 s (8 atoms, 256 k-points, bands at 20 k-points) to 9.2 min (64 atoms, 36 k-points, bands at 61 k-points) on 16 vCPUs (AMD EPYC), summing to 15 min.", "The learned potential PET-OMat, relaxations of the shaken end members, with the choice of their supercell (64 atoms): 32 s on 4 vCPUs (AMD EPYC).", "icet and the learned potential PET-OMat, search for a special quasirandom structure, and its relaxation to start DFT from (64 atoms): 25 s on 4 vCPUs (AMD EPYC).", "HSE06 single point with band energies (64 atoms, 2 k-points, bands at 1 k-point, spin-polarised): 66 s on 32 vCPUs (AMD EPYC).", "Together these used 6.5 vCPU-hours.", "Its runs, timed or not, include those on its pure end members."]}}